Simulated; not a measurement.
{"material": "amorphous Ta₆₃Ge₂₁Si₉W₇ oxide", "family": "optical oxide films and glasses", "design": {"base": "Ta", "second": "W", "second_percent": 7, "third": "Ge", "third_percent": 21, "fourth": "Si", "fourth_percent": 9}, "nominal_atomic_percent": {"Ge": 6.2, "O": 70.46, "Si": 2.66, "Ta": 18.61, "W": 2.07}, "method": "The learned potential PET-MAD-S 1.6 cooled 6 melts of about 99 atoms (starting temperature 3800 to 4400 K) at 84 to 97 K/ps, with its pressure corrected to DFT's, to 45% of their starting temperature, and then to 300 K in a few ps. r²SCAN+rVV10 then relaxed each glass's atoms and volume at 0 K. Springs kept the hot anions from pairing. So fast a quench leaves more disorder than a real glass has, and the composition may really crystallise or unmix. VASP then calculated the cells in r²SCAN+rVV10 at one k-point, without spin. A cell counts as relaxed if no force is over 0.15 eV/Å. A learned potential proposes how the ions follow a strain or a field, and directions in which it slides are pinned. That can leave one cell's modulus a fifth too high. The moduli are Voigt's averages, an upper bound. Neighbours are counted within 1.32 times the cation's usual distance to its three nearest anions, and their means are over the cations. The mean bond length averages each kind of bond's median. The formation energy is from the elements' crystals and molecules, whose runs had their own cutoff and k-meshes, with no correction. The electrons' responses are plain r²SCAN's. The spectrum is of independent electrons on a finer mesh, with the empty bands raised by HSE06's shift. Tauc's line is fitted where α is 30,000 to 200,000 per cm, and no gap is given where it ends well below the cells' lowest transitions. The index is at 633 nm, from ε∞ in a finite field, with that spectrum's dispersion.", "check_against_measurements": {"summary": "Against measurements on dense films and bulk glasses of oxides and oxynitrides, this method's mean error, and its root-mean-square error in a change, were: density 1% low and 5% (45 cases); Young's modulus 18% low and 21% (29 cases); index 1% high and 3% (34 cases); dielectric constant κ 3% low and 37% (76 cases); Tauc gap 13% low and 23% (31 cases, and 1 with no value). Over amorphous materials of all sorts, they were 1% high and 2% for 50 bond lengths, and 1% high and 13% for 53 coordination numbers. No formation energy or thermal conductivity was compared.", "properties": {"density": {"bar": "met", "least_change_taken_as_resolved": "12%"}, "Young's modulus": {"bar": "missed, with an error in a change of 21% (23% among films), against a bar of 11% and 64% for predicting no change", "least_change_taken_as_resolved": "26%"}, "refractive index": {"bar": "missed, with an error in a change of 4.1% among films, against a bar of 3.5% and 19% for predicting no change", "least_change_taken_as_resolved": "7%"}, "dielectric constant κ": {"bar": "missed, with an error in a change of 37% (45% among films), against a bar of 15% and 90% for predicting no change", "least_change_taken_as_resolved": "57%"}, "Tauc gap": {"bar": "missed, with an error in a change of 23%, against a bar of 9% and 39% for predicting no change", "least_change_taken_as_resolved": "26%"}, "mean bond length": {"bar": "missed, with an error in a change of 2.7% among films, against a bar of 2% and 22% for predicting no change", "least_change_taken_as_resolved": "4%"}, "mean coordination number": {"bar": "missed, with an error in a change of 13% (15% among films), against a bar of 10% and 69% for predicting no change", "least_change_taken_as_resolved": "17%"}}}, "density_g_per_cm3": {"mean": 6.215, "standard_error": 0.132, "cells": 6}, "youngs_modulus_gpa": {"mean": 77.959, "standard_error": 5.364, "cells": 6}, "refractive_index": {"mean": 1.967, "standard_error": 0.02, "cells": 4}, "static_dielectric_constant": {"mean": 13.684, "standard_error": 1.207, "cells": 4}, "tauc_gap_ev": {"mean": 4.646, "standard_error": 0.108, "cells": 4}, "mean_coordination": {"mean": 5.12, "standard_error": 0.076, "cells": 6}, "mean_bond_length_angstrom": {"mean": 1.884, "standard_error": 0.004, "cells": 6}, "formation_energy_ev_per_atom": {"mean": -2.698, "standard_error": 0.009, "cells": 6}, "reuss_lower_bound_on_youngs_modulus_gpa": 65.661, "neighbours": {"Ge": {"O": {"number": 4.351, "median_distance_angstrom": 1.762}}, "O": {"Ge": {"number": 0.386, "median_distance_angstrom": 1.762}, "Si": {"number": 0.153, "median_distance_angstrom": 1.625}, "Ta": {"number": 1.465, "median_distance_angstrom": 1.947}, "W": {"number": 0.144, "median_distance_angstrom": 1.851}}, "Si": {"O": {"number": 4.0, "median_distance_angstrom": 1.625}}, "Ta": {"O": {"number": 5.555, "median_distance_angstrom": 1.947}}, "W": {"O": {"number": 5.0, "median_distance_angstrom": 1.851}}}, "spectrum": {"note": "Near and below the gap it includes the defect states that so fast a quench leaves.", "photon_energy_ev": [3.6, 4.1, 4.6, 5.1, 5.6, 6.1, 6.6, 7.1, 7.6], "epsilon_2": [0.0, 0.0, 0.044, 0.426, 1.736, 3.375, 4.522, 4.538, 4.346]}, "notes_on_the_results": {"remarks": ["HSE06's highest filled and lowest empty levels at Γ, which may be a defect's, lie 4.24, 4.59, 4.63, 4.21 eV apart in the cells. It puts the six levels on each side of the gap 1.08 eV further apart, on average, than r²SCAN does.", "Tauc's line is fitted to the cells' mean r²SCAN spectrum of independent electrons, raised by that much, where α is 30,000 to 200,000 cm⁻¹. α first reaches 10,000 cm⁻¹ at 4.75 eV and 100,000 cm⁻¹ at 5.35 eV.", "The cells' own indices are 1.977, 1.944, 1.929, 2.019, and those cells' mean density is 6.343 g/cm³."]}, "run_times": ["melt and quench on the learned potential PET-MAD-S 1.6 (with VASP's single points, to correct its pressure), 6 runs (98 to 102 atoms): 7,966 to 12,409 s each on 4 vCPUs (AMD EPYC).", "r²SCAN+rVV10 relaxation in VASP, 6 runs (98 to 102 atoms): 1,516 to 6,147 s each on 16 vCPUs (AMD EPYC).", "r²SCAN response to a field in VASP, 4 runs (98 to 102 atoms): 1,502 to 3,665 s each on 16 vCPUs (AMD EPYC, Intel Xeon).", "r²SCAN+rVV10 force constants in VASP, 4 runs (98 to 102 atoms): 951 to 1,950 s each on 16 vCPUs (AMD EPYC).", "r²SCAN+rVV10 elastic constants in VASP, 6 runs (98 to 102 atoms): 2,055 to 3,442 s each on 16 vCPUs (AMD EPYC).", "HSE06 levels in VASP, 4 runs (98 to 102 atoms): 296 to 512 s each on 16 vCPUs (AMD EPYC).", "r²SCAN optical spectrum in VASP, 4 runs (98 to 102 atoms): 635 to 1,153 s each on 16 vCPUs (AMD EPYC)."]}